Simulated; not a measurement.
{"formula": "(NH4)2ReBr6", "space_group": "Fm-3m", "property": "magnetic ordering temperature, exchange couplings and magnons", "method": {"name": "r²SCAN+rVV10 fit to collinear orders' energies, with a classical Monte Carlo", "program": "The DFT code and UppASD 6.0.2", "known_error": "On insulators in our tests, it came within a quarter of the measured ordering temperature for 8 of 17, and was mostly too high."}, "notes": ["The couplings are from the energies of collinear orders, with the relaxed crystal held. 4 runs were made, in cells of up to 34 atoms. The k-meshes have 25 to 36 points. The order's distortion, which is averaged out of the structure, is left out of these runs too. It lowers the calculated order, so the model can understate that order's stability and its ordering temperature.", "The Curie–Weiss temperature is much rougher than an ordering temperature, and can have the wrong sign where couplings compete.", "A coupling's neighbours are the number of such pairs that an atom of its first site has, on average.", "With the same couplings, quantum spins S would have mean-field and Curie–Weiss temperatures (S + 1)/S times as large as these classical ones.", "The values leave out spin–orbit coupling.", "The remaining notes are on the crystal's structure and ground state.", "Without a U, the gap in r²SCAN+rVV10 of a compound with moments on an open d shell can be several times too narrow.", "The magnetic orders were compared without spin–orbit coupling, which is strong on Re, and can change which is lowest.", "r²SCAN+rVV10 can choose the wrong magnetic order, or give one to a crystal that really has none."], "caution": "Some of these results are doubtful; see the notes after them.", "values": {"neel_temperature_K": null, "mean_field_temperature_K": 41, "curie_weiss_temperature_K": -123, "model_keeps_the_order": true, "magnon_bandwidth_meV": 14, "fastest_magnon_speed_km_per_s": 11, "mean_spins_with_what_they_induce_μB": {"Re": 3.0}, "chief_couplings": [{"pair": "Re–Re", "distance_Å": 7.3, "neighbours": 12, "spins": "67% opposed", "J_meV": -2.66}]}, "structure": {"cell": {"a": 10.329}, "sites": [["N", "8c", 0.25, 0.25, 0.25], ["H", "32f", 0.3074, 0.3074, 0.3074], ["Re", "4a", 0, 0, 0], ["Br", "24e", 0.2434, 0, 0]], "relaxed_in": "r²SCAN+rVV10", "starting_structure": "a measured one from the Crystallography Open Database"}, "ground_state": {"method": "r²SCAN+rVV10", "program": "dft", "energy_above_hull_meV_per_atom": 0, "magnetic_order": "antiferromagnetic"}, "notes_on_the_results": {"notes": ["They are fitted to E = −Σ J e·e over pairs of unit vectors, so a positive J favours parallel spins. There is 1 coupling, out to 7.3 Å, which takes in those of longer bonds. The fit misses the energies by 0.11 meV per spin, where those energies span 21 meV per spin.", "All of one atom's couplings add up to: Re +10.6 meV. In such a sum each counts as positive where it favours this order. In the model, parallel spins lie 21 meV per spin above this order, with the structure held.", "In the model this order is stable against every small turn, so no spiral, canting or other order lies lower.", "In a classical Monte Carlo (UppASD) it orders at 14 K, against 41 K in mean field. In two directions or three the order has next to no stiffness against a slow twist, since its couplings are weak there, or cancel. The Monte Carlo's figure then rests on what little holds the order together, and on the shape of the sample that was simulated, so it isn't given as a value. Whether and where the real crystal orders would also depend on quantum fluctuations and on the anisotropy, which is left out.", "The magnons are from linear spin-wave theory without anisotropy. The long waves' speed in the slowest direction couldn't be settled.", "The remaining notes are on the crystal's structure and ground state.", "In its magnetic order, a distortion strains the crystal by up to 0.2%, which is averaged out in the structure that is given."]}, "run_times": {"this_property": ["r²SCAN+rVV10 single point, 4 runs (34 atoms, spin-polarised): from 4 s (25 k-points) to 11 s (36 k-points) on 16 vCPUs, summing to 31 s.", "UppASD, classical Heisenberg Monte Carlo temperature scan with the model's ground state and spin waves (2 spins and 12 couplings per cell, supercells of some thousands of spins): 18 s on 16 vCPUs (Intel Xeon).", "Together these used 13 vCPU-minutes."]}}